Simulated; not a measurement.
{"formula": "Ba2AgSi3", "space_group": "Fddd", "property": "self-trapping of a carrier as a small polaron", "of": {"carrier": "hole"}, "method": {"name": "r²SCAN supercell at one k-point, searched from several distortions in PBEsol, with the carrier's self-interaction avoided by taking its energy from an orbital of the distorted, neutral cell and its forces from a run with a twentieth of it, and corrected for the cell's size", "program": "VASP 6.6.1, with our DFT code for the permittivities, and pydefect 0.10.1 for the correction", "known_error": "In 34 cases in oxides and halides, of which only three were free holes, it agreed with measurement on whether a carrier traps itself."}, "notes": ["The remaining notes are on the crystal's structure and ground state.", "In an intermetallic compound, boride, carbide or silicide of a transition metal, the gap in r²SCAN can be too wide as well as too narrow."], "caution": "Some of these results are doubtful; see the notes after them.", "values": {"trapping_energy_eV": null}, "structure": {"origin_choice": 2, "cell": {"a": 8.615, "b": 14.934, "c": 19.893}, "sites": [["Ba", "16g", 0.125, 0.125, 0.0006], ["Ba", "16g", 0.125, 0.125, 0.5004], ["Ag", "16f", 0.125, 0.292, 0.125], ["Si", "16f", 0.125, 0.4653, 0.125], ["Si", "32h", 0.114, 0.2953, 0.878]], "relaxed_in": "r²SCAN", "starting_structure": "a measured one from the Crystallography Open Database"}, "ground_state": {"method": "r²SCAN", "program": "our DFT code", "energy_above_hull_meV_per_atom": 0, "magnetic_order": "none"}, "notes_on_the_results": {"notes": ["The supercell has 72 atoms, and its images lie 12.4 Å apart. In that cell, at one mean-value k-point, away from Γ, VASP relaxed five starting distortions with PBEsol. In r²SCAN, at that k-point, the undistorted cell's highest filled orbital is 44% on Si, 44% on Ba and 12% on Ag, counting only what lies within spheres about the atoms. The hole's level is the energy of the highest filled orbital of the distorted, neutral cell.", "Self-trapping energy: not settled, since from one starting structure its level reached the other band edge, which a semilocal gap puts too near, and the method can't follow it there.", "No starting structure that finished left the hole localised.", "The remaining notes are on the crystal's structure and ground state.", "Learned potentials relaxed some other structures of this formula and put them higher, and DFT didn't calculate them, so one may still be lower."]}, "run_times": {"this_property": ["Our DFT code, r²SCAN single point (24 atoms, 3×3×3 k-mesh): 19 s on 4 vCPUs (AMD EPYC).", "Our DFT code, r²SCAN DFPT permittivity and Born charges with their ground state (24 atoms, 3×3×3 k-mesh): 11 min on 16 vCPUs (AMD EPYC).", "Our DFT code, r²SCAN DFPT Γ-point phonons with their ground state (24 atoms, 3×3×3 k-mesh): 77 min on 16 vCPUs (AMD EPYC)."]}}